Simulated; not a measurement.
{"formula": "La5Si3N", "space_group": "I4/mcm", "property": "magnetic moments under pressure", "method": {"name": "r²SCAN, from cells of slightly less and more volume with the shape and atoms relaxed, at 0 K", "program": "dft", "known_error": "In our tests of r²SCAN on three strongly magnetic metals, the net moment's fall with pressure was within 12% of the measured one in two of them, but three times too small in YFe₂, and in 29 crystals whose d ln m/d ln V was 1 or more, another meta-GGA found no magnetic order in half, and typically differed by a factor of two in the rest."}, "notes": ["The remaining notes are on the crystal's structure and ground state.", "r²SCAN can give a metal moments that are too large, or that the real one lacks, and can choose the wrong order."], "values": {"log_moment_slope_with_log_volume": 1.23, "hydrostatic_bulk_modulus_GPa": 55.1}, "structure": {"cell": {"a": 8.077, "c": 14.627}, "sites": [["La", "4c", 0, 0, 0], ["La", "16l", 0.163, 0.663, 0.1506], ["Si", "4a", 0, 0, 0.25], ["Si", "8h", 0.389, 0.889, 0], ["N", "4b", 0, 0.5, 0.25]], "relaxed_in": "r²SCAN", "starting_structure": "a calculated one from the Alexandria database"}, "ground_state": {"method": "r²SCAN", "program": "dft", "energy_above_hull_meV_per_atom": 20, "magnetic_order": "ferromagnetic"}, "notes_on_the_results": {"notes": ["With 2% less and more volume (steps of 0.02 in ln V), and the shape and atoms relaxed, in the same magnetic order, the pressure changes by +1.14 and −1.06 GPa, which is a bulk modulus of 55.1 GPa. Each 1% of volume changes a by 0.34% and c by 0.32%.", "The integral of the spin density's size, which is 0.22 μB per atom, changes by −2.39% when squeezed and by +2.53% when stretched, so d ln m/d ln V is 1.23. The net moment changes by −0.039 and +0.041 μB per formula unit."]}, "run_times": {"this_property": ["r²SCAN relaxation in a fixed cell, 5 runs (18 atoms, 200 k-points, spin-polarised): from 31 s (1 step) to 68 s (4 steps) on 16 vCPUs (AMD EPYC), summing to 4.2 min."]}}